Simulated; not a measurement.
{"formula": "Ca2ZrTiGe2O10", "space_group": "P-1", "property": "Seebeck coefficient against doping and temperature", "of": {"carriers": "holes"}, "method": {"name": "Boltzmann equation at a constant relaxation time, on r²SCAN's bands with spin–orbit coupling", "program": "The DFT code and BoltzTraP2 26.3.1", "known_error": "In our only tests with gaps over 1 eV in r²SCAN, on three oxides and TiCoSb, whose gaps reach 2.2 eV, it fell short of all 14 measured coefficients, typically by a third."}, "notes": ["BoltzTraP2 interpolated the bands from 371 k-points that symmetry leaves distinct, and misses further points near the edges by about 2 meV.", "Each mass is that of one parabolic band with as many holes and the same conductivity or Seebeck coefficient.", "The values without an axis are for grains of all orientations side by side. In so low a symmetry the axes are the conductivity's principal ones, which are found anew at each doping and temperature.", "While one sign of carrier conducts, the coefficient depends on how the relaxation time changes with energy, and not on its length. The second set of values has scattering in proportion to the density of states, which in doped crystals missed measurements by more, nearly always falling short, and sometimes had the wrong sign.", "Doping only moves the Fermi level in the static crystal's bands, which is crude at 10²¹ per cm³. Phonon drag and polarons are left out, and whether the crystal can be so doped or so heated isn't calculated.", "The remaining notes are on the crystal's structure and ground state.", "In a wide-gap oxide of Ti, V, Nb, Ta, Mo or W, the gap in r²SCAN is typically 0 to 15% below the measured edge of absorption, by our tests."], "caution": "Some of these results are doubtful; see the notes after them.", "values": {"net_doping_per_cm3": [1e+18, 1e+19, 1e+20, 1e+21], "seebeck_coefficient_microvolt_per_K": {"300 K": [677, 479, 283, 111], "600 K": [772, 574, 376, 190], "900 K": [824, 626, 428, 235]}, "seebeck_coefficient_with_scattering_by_density_of_states_microvolt_per_K": {"300 K": [628, 430, 236, 55], "600 K": [708, 510, 312, 122], "900 K": [762, 564, 366, 174]}, "seebeck_coefficient_by_axis_microvolt_per_K": {"best conducting": {"300 K": [675, 476, 280, 109], "600 K": [771, 572, 376, 191], "900 K": [826, 628, 430, 238]}, "second": {"300 K": [683, 485, 289, 116], "600 K": [775, 577, 380, 190], "900 K": [820, 622, 423, 227]}, "third": {"300 K": [674, 476, 281, 112], "600 K": [770, 572, 374, 188], "900 K": [826, 628, 430, 237]}}, "conductivity_over_relaxation_time_1e18_per_ohm_m_s": {"300 K": [0.0098, 0.098, 0.96, 8.4], "600 K": [0.0074, 0.074, 0.73, 6.6], "900 K": [0.0056, 0.056, 0.56, 5.2]}, "conductivity_over_relaxation_time_by_axis_1e18_per_ohm_m_s": {"best conducting": {"300 K": [0.017, 0.17, 1.7, 15], "600 K": [0.013, 0.13, 1.3, 11], "900 K": [0.0099, 0.099, 0.98, 9.1]}, "second": {"300 K": [0.0079, 0.079, 0.79, 7.2], "600 K": [0.0062, 0.062, 0.62, 5.6], "900 K": [0.0048, 0.048, 0.47, 4.4]}, "third": {"300 K": [0.004, 0.04, 0.39, 3.4], "600 K": [0.003, 0.03, 0.29, 2.6], "900 K": [0.0023, 0.023, 0.22, 2.1]}}, "fermi_level_below_the_valence_band_top_eV": {"300 K": [-0.14, -0.08, -0.02, 0.07], "600 K": [-0.35, -0.23, -0.11, 0.03], "900 K": [-0.58, -0.4, -0.22, -0.03]}, "conductivity_mass_in_electron_masses": {"300 K": [2.9, 2.9, 2.9, 3.4], "600 K": [3.8, 3.8, 3.9, 4.3], "900 K": [5.0, 5.0, 5.0, 5.4]}, "seebeck_mass_in_electron_masses": {"300 K": [4.1, 4.1, 4.1, 4.1], "600 K": [4.3, 4.3, 4.3, 4.4], "900 K": [4.3, 4.3, 4.3, 4.3]}, "highest_power_factor_over_relaxation_time_1e10_W_per_m_K2_s": {"300 K": 11, "600 K": 24, "900 K": 29}, "doping_at_that_power_factor_per_cm3": {"300 K": 5e+20, "600 K": 1e+21, "900 K": 1e+21}, "seebeck_coefficient_at_that_power_factor_microvolt_per_K": {"300 K": 156, "600 K": 190, "900 K": 235}, "gap_of_these_bands_eV": 3.65}, "structure": {"cell": {"a": 5.479, "b": 5.728, "c": 7.316, "alpha": 104.93, "beta": 101.63, "gamma": 107.1}, "sites": [["Ca", "2i", 0.3356, 0.6772, 0.7063], ["Zr", "1a", 0, 0, 0], ["Ti", "1b", 0, 0, 0.5], ["Ge", "2i", 0.3248, 0.6865, 0.2538], ["O", "2i", 0.0921, 0.9405, 0.7389], ["O", "2i", 0.0769, 0.6773, 0.3764], ["O", "2i", 0.2855, 0.3766, 0.1091], ["O", "2i", 0.3187, 0.8858, 0.1101], ["O", "2i", 0.3821, 0.2315, 0.55]], "relaxed_in": "r²SCAN", "starting_structure": "a calculated one from the Materials Project"}, "ground_state": {"method": "r²SCAN", "program": "dft", "energy_above_hull_meV_per_atom": 5, "magnetic_order": "none"}, "notes_on_the_results": {"notes": ["The bands have a gap of 3.65 eV, against a gap of 3.65 eV without spin–orbit coupling.", "Within 0.3 eV of their top, the valence bands have maxima at a point near k = (0.15, 0.31, −0.43) (2 valleys) and at a point near k = (0.08, −0.1, 0.03) (2 valleys, 0.14 eV lower). Here k is in the reciprocal axes of the conventional cell. Valleys with a barrier of under 15 meV between them count as one.", "The highest power factor is sought among the dopings of 10¹⁷ to 10²¹ per cm³ that give the coefficient the carriers' own sign, and leave the Fermi level within 0.5 eV of the gap. At 600 and 900 K it is still rising at one of those limits."]}, "run_times": {"this_property": ["r²SCAN+SOC single point with band energies, 3 runs (16 atoms, 60 k-points): from 35 s (bands at 152 k-points) to 53 s (bands at 153 k-points) on 16 vCPUs, summing to 2.2 min.", "BoltzTraP2, band interpolation and Boltzmann transport (16 atoms, 14 bands, 371 irreducible k-points): 5 s on 4 vCPUs (Intel Xeon).", "BoltzTraP2, band interpolation and search for valleys (16 atoms, 14 bands, 371 irreducible k-points): 2 s on 4 vCPUs (Intel Xeon).", "Together these used 35 vCPU-minutes."]}}